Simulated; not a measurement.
{"formula": "CaAu2SnSe4", "space_group": "I222", "property": "Seebeck coefficient against doping and temperature", "of": {"carriers": "holes"}, "method": {"name": "Boltzmann equation at a constant relaxation time, on HSE06's bands with spin–orbit coupling, as our own script fitted them to its levels and r²SCAN's", "program": "The DFT code and BoltzTraP2 26.3.1", "known_error": "In our only tests with gaps over 1 eV in r²SCAN, on three oxides and TiCoSb, whose gaps reach 2.2 eV, it fell short of all 14 measured coefficients, typically by a third."}, "notes": ["BoltzTraP2 interpolated the bands from 163 k-points that symmetry leaves distinct, and misses further points near the edges by about 1 meV.", "Each mass is that of one parabolic band with as many holes and the same conductivity or Seebeck coefficient.", "The values without an axis are for grains of all orientations side by side.", "While one sign of carrier conducts, the coefficient depends on how the relaxation time changes with energy, and not on its length. The second set of values has scattering in proportion to the density of states, which in doped crystals missed measurements by more, nearly always falling short, and sometimes had the wrong sign.", "The highest power factor is sought among the dopings of 10¹⁷ to 10²¹ per cm³ that give the coefficient the carriers' own sign, and leave the Fermi level within 0.5 eV of the gap.", "Doping only moves the Fermi level in the static crystal's bands, which is crude at 10²¹ per cm³. Phonon drag and polarons are left out, and whether the crystal can be so doped or so heated isn't calculated.", "The remaining notes are on the crystal's structure and ground state.", "The gap in r²SCAN+rVV10 is typically 20 to 30% too narrow, by our tests."], "caution": "Some of these results are doubtful; see the notes after them.", "values": {"net_doping_per_cm3": [1e+18, 1e+19, 1e+20, 1e+21], "seebeck_coefficient_microvolt_per_K": {"300 K": [464, 269, 99, 23], "600 K": [548, 351, 164, 46], "900 K": [599, 401, 210, 66]}, "seebeck_coefficient_with_scattering_by_density_of_states_microvolt_per_K": {"300 K": [420, 228, 70, -26], "600 K": [503, 306, 123, -20], "900 K": [548, 350, 158, -6]}, "seebeck_coefficient_by_axis_microvolt_per_K": {"a": {"300 K": [482, 286, 115, 24], "600 K": [572, 375, 186, 51], "900 K": [622, 425, 231, 76]}, "b": {"300 K": [459, 264, 94, 30], "600 K": [542, 345, 159, 54], "900 K": [595, 397, 207, 73]}, "c": {"300 K": [466, 270, 99, 15], "600 K": [548, 350, 162, 33], "900 K": [594, 397, 204, 52]}}, "conductivity_over_relaxation_time_1e18_per_ohm_m_s": {"300 K": [0.042, 0.42, 4.1, 27], "600 K": [0.04, 0.4, 3.9, 26], "900 K": [0.037, 0.37, 3.5, 24]}, "conductivity_over_relaxation_time_by_axis_1e18_per_ohm_m_s": {"a": {"300 K": [0.013, 0.14, 1.5, 15], "600 K": [0.015, 0.15, 1.6, 14], "900 K": [0.016, 0.16, 1.6, 13]}, "b": {"300 K": [0.061, 0.6, 5.6, 36], "600 K": [0.056, 0.55, 5.2, 35], "900 K": [0.05, 0.5, 4.7, 32]}, "c": {"300 K": [0.051, 0.51, 5.0, 30], "600 K": [0.049, 0.49, 4.8, 28], "900 K": [0.045, 0.45, 4.3, 26]}}, "undoped_seebeck_coefficient_microvolt_per_K": {"900 K": -82}, "undoped_seebeck_coefficient_with_scattering_by_density_of_states_microvolt_per_K": {"900 K": -314}, "undoped_seebeck_coefficient_by_axis_microvolt_per_K": {"a": {"900 K": -684}, "b": {"900 K": 42}, "c": {"900 K": 432}}, "undoped_conductivity_over_relaxation_time_1e18_per_ohm_m_s": {"900 K": 8.6e-05}, "undoped_conductivity_over_relaxation_time_by_axis_1e18_per_ohm_m_s": {"a": {"900 K": 8.3e-05}, "b": {"900 K": 0.00011}, "c": {"900 K": 7.1e-05}}, "undoped_carriers_of_each_sign_per_cm3": {"900 K": 1100000000000000.0}, "fermi_level_below_the_valence_band_top_eV": {"300 K": [-0.08, -0.01, 0.09, 0.4], "600 K": [-0.2, -0.08, 0.07, 0.38], "900 K": [-0.36, -0.18, 0.03, 0.36]}, "conductivity_mass_in_electron_masses": {"300 K": [0.68, 0.68, 0.69, 1.0], "600 K": [0.71, 0.71, 0.73, 1.1], "900 K": [0.77, 0.77, 0.8, 1.2]}, "seebeck_mass_in_electron_masses": {"300 K": [0.8, 0.79, 0.76, 0.78], "600 K": [0.76, 0.76, 0.75, 0.77], "900 K": [0.75, 0.75, 0.75, 0.75]}, "highest_power_factor_over_relaxation_time_1e10_W_per_m_K2_s": {"300 K": 4.3, "600 K": 10, "900 K": 17}, "doping_at_that_power_factor_per_cm3": {"300 K": 5e+19, "600 K": 1e+20, "900 K": 2e+20}, "seebeck_coefficient_at_that_power_factor_microvolt_per_K": {"300 K": 138, "600 K": 150, "900 K": 158}, "gap_of_these_bands_eV": 1.75}, "structure": {"cell": {"a": 6.697, "b": 7.294, "c": 8.876}, "sites": [["Ca", "2a", 0, 0, 0], ["Au", "4h", 0.5, 0.2853, 0], ["Sn", "2d", 0, 0.5, 0], ["Se", "8k", 0.2111, 0.288, 0.8337]], "relaxed_in": "r²SCAN+rVV10", "starting_structure": "a calculated one from the Alexandria database"}, "ground_state": {"method": "r²SCAN+rVV10", "program": "dft", "energy_above_hull_meV_per_atom": 93, "magnetic_order": "none"}, "notes_on_the_results": {"notes": ["The bands are r²SCAN's, corrected by a fit to HSE06's own levels at 36 k-points. Near the edges the fit misses a point that is left out of it by about 3 meV, on average.", "The bands have a gap of 1.75 eV, against a gap of 1.32 eV in r²SCAN with spin–orbit coupling.", "Within 0.3 eV of their top, the valence bands have maxima at the zone-boundary point k = (0, 0, 1) (one valley). Here k is in the reciprocal axes of the conventional cell. Valleys with a barrier of under 15 meV between them count as one.", "The undoped values hang on the gap, and the coefficient above all on the assumption that electrons and holes have the same relaxation time. At 900 K they hold only for a perfect crystal, since a real one's defects can outnumber so few carriers. At 900 K the coefficient can be tens of μV/K off, since the sums count no state over 18 kT from the Fermi level. At 300 and 600 K the gap is too wide for the sums to give them."]}, "run_times": {"this_property": ["r²SCAN single point, 2 runs (8 atoms): 9 s (48 k-points) and 18 s (192 k-points) on 4 vCPUs (AMD EPYC).", "r²SCAN single point with band energies, 2 runs (8 atoms, 48 k-points): 10 s (bands at 8 k-points) and 22 s (bands at 70 k-points) on 4 vCPUs (AMD EPYC).", "r²SCAN+SOC single point with band energies, 3 runs (8 atoms, 48 k-points): from 42 s (bands at 38 k-points) to 50 s (bands at 81 k-points) on 16 vCPUs (Intel Xeon), summing to 2.2 min.", "r²SCAN+SOC single point with band energies (8 atoms, 48 k-points, bands at 6 k-points): 60 s on 4 vCPUs (Intel Xeon).", "Gaussian-process model of a hybrid's correction to the bands, 3 runs: 1 s each on 4 vCPUs (AMD EPYC), summing to 3 s.", "HSE06+SOC single point with band energies, 2 runs (8 atoms, 16 k-points, light settings): 3.4 min (bands at 12 k-points) and 4.5 min (bands at 18 k-points) on 16 vCPUs (Intel Xeon).", "BoltzTraP2, band interpolation and Boltzmann transport (8 atoms, 10 bands, 163 irreducible k-points): 5 s on 4 vCPUs (AMD EPYC).", "BoltzTraP2, band interpolation and search for valleys (8 atoms, 10 bands, 163 irreducible k-points): 3 s on 4 vCPUs (AMD EPYC).", "Together these used 2.8 vCPU-hours."]}}